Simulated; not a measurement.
{"film": "amorphous Ga–Zn oxide (Ga:Zn = 5:1)", "defect": "one added H", "method": "Plane-wave PAW DFT in VASP 6.6.1, with the potentials In_d, Ga_d_GW, Zn, O and H, at 450 eV, in a periodic amorphous cell of about 72 metal atoms, made self-consistent at the one k-point (¼, ¼, ¼). Each run begins with a rough one in PBEsol, which in a charged cell gives a BRMIX warning, as it starts from neutral atoms. Every run is a single point at a structure that r²SCAN relaxed in our DFT code, in a cell that a learned potential had quenched. A defect's structure is a minimum from a search about one site. It needn't be the lowest there, nor its charge the stable one. The cell has one defect for about 100 O, and a uniform background cancels any charge. Its O are matched to the perfect film's by the least movement, which also names any vacant site, and a distance from the defect is from the nearest of that site and its H. r²SCAN and LAK are meta-GGAs, and HSE06 is a screened hybrid. A quadrupole coupling, as NMR sees it, is C_Q = eQV_zz/h, where V_zz is the largest principal value in size of the electric field gradient at the nucleus, with the atoms at rest and no spin. η is that tensor's asymmetry, from 0 to 1, and near 1 the sign of C_Q means little. Q is 2.85783 for ²H, −25.58 for ¹⁷O, 772 for ¹¹⁵In, 107 for ⁷¹Ga and 122 for ⁶⁷Zn, in mb (Pyykkö, Mol. Phys. 116, 1328, 2018), the last good to 8%. The cores are frozen, so their polarisation is left out. The atoms described are any H, any hydroxyl's O, the nearest metal to any H on metal and, where electrons are trapped, the nearby metal or pair of metals whose spheres gain most s electrons in r²SCAN. Beside an H, those must also match the metals that hold the electrons in our DFT code. If that leaves no O or no metal, the most changed one is added, which is that within 4 Å whose 1s level the defect moves most, up or down. In, Ga and Zn count as bonded to O within 2.65, 2.35 and 2.5 Å, and to H within 2.45, 2.2 and 2.25, and H to O within 1.3.", "film's_making": "The film is modelled by 8 cubic, periodic and stoichiometric cells of 174 atoms, with no surface and no hydrogen of their own. A learned potential cooled each from a melt, at 10 K/ps from 1,900 to 700 K, at no pressure. r²SCAN relaxed the cells to zero pressure, though a cube keeps a shear stress of about 1 GPa, and aged them: it put a vacancy (neutral, and +2) or a proton at each O, or a hydride beside each metal atom, relaxed, undid that and relaxed again, and kept any form that was over 0.04 eV lower with no O–O or metal–metal bond. A wider search can still find lower ones. A sputtered or ALD film isn't made so, and its structure may differ.", "known_errors": "Against PySCF's r²SCAN with all electrons in 11 small molecules, the gradients at In, Ga and Zn were on average 10 to 12% too small with the usual potentials, and 2 to 4% with semicore ones, which free the next s and p shells. With either they were about 4% too small at O, and 3% too large at H. In four cells of amorphous InGaZnO₄, semicore potentials raised In's by 10%, Ga's by 9% and Zn's by 4%. No value here is corrected for that. In five defects' cells with the usual potentials, a cutoff of 600 eV or four k-points moved an element's in r²SCAN by under 1% on average. No larger cell was tried, and no second code has repeated a film.", "lab_check": "Against seven measured couplings of Zn, Ga and O in crystalline oxides and hydroxides, r²SCAN's median miss was 20%, which misses our bar of 15%, LAK's 20% and HSE06's 18%. r²SCAN's were 20 to 26% too small at three Ga, 43% at the one Zn, and up to 17% too large at three O. With semicore potentials, which we tried afterwards, its median miss was 18%. We found none at In or H, or in a film.", "series": "Quadrupole couplings: added H atoms in amorphous Ga–Zn oxide (Ga:Zn = 5:1)", "cell": {"name": "cell 6, site 141", "atoms_with_no_defect": "Ga60 Zn12 O102", "side_Å": 12.78, "film's_density_g/cm³": 5.2}, "charge": "−1", "hydrogen_is": "H on metal", "atoms_within_4_Å_of_the_defect_or_described_below,_by_their_numbers_in_this_cell,_xyz_in_Å": "H 174: 0.00 0.00 0.00; Zn 61: 0.53 1.36 0.71; Ga 27: 0.73 -1.47 -0.63; O 159: -1.18 -1.69 -0.90; O 166: 2.08 -1.11 0.77; O 77: -1.03 0.50 -2.42; Ga 52: 1.00 -0.94 2.32; O 150: -0.83 2.60 0.16; O 96: 1.69 -0.71 -2.06; O 92: 2.19 1.66 -0.30; O 94: 0.78 0.87 2.54; O 119: -0.55 -1.89 2.00; Ga 33: -1.98 -1.87 0.76; Ga 48: -1.54 1.96 -1.38; Ga 51: 2.28 1.05 -2.01; Ga 56: -2.37 -0.88 -2.35; O 73: 1.04 -3.35 -0.71; O 102: -3.34 -0.69 1.36; O 125: -3.26 1.41 -1.00; Ga 13: 3.84 -0.46 0.71; O 72: 1.21 1.98 -3.21", "about_this_form": ["This form came from a search for H on metal, which usually isn't the lowest at this charge: in r²SCAN a hydroxyl beside a metal–metal bond is often lower."], "nuclei": [{"nucleus": "²H of atom 174", "is": "an H on metal", "neighbours_(and_how_many_O_each_metal_has)": "Zn at 1.62 Å (3 O), Ga at 1.76 Å (4 O); nearest O at 2.25 and 2.48 Å", "C_Q_MHz": {"r²SCAN": 0.075, "LAK": 0.077, "HSE06": 0.078}, "η": {"r²SCAN": 0.21, "LAK": 0.2, "HSE06": 0.21}}, {"nucleus": "¹⁷O of atom 159", "is": "the most changed O within 4 Å", "neighbours_(and_how_many_O_each_metal_has)": "Ga at 1.85 Å (4 O), Ga at 1.94 Å (4 O), Ga at 2.05 Å (5 O); H at 2.25 Å", "from_the_defect_Å": 2.25, "in_the_perfect_film": "Ga at 1.86 Å (4 O), Ga at 1.86 Å (4 O), Zn at 2.09 Å (4 O)", "moved_from_there_Å": 1.51, "in_the_perfect_film_in_r²SCAN": {"C_Q_MHz": 5.55, "η": 0.44}, "C_Q_MHz": {"r²SCAN": 6.14, "LAK": 5.86, "HSE06": 6.31}, "η": {"r²SCAN": 0.19, "LAK": 0.21, "HSE06": 0.18}}, {"nucleus": "⁶⁷Zn of atom 61", "is": "the nearest metal to an H on metal", "neighbours": "O at 1.92, 1.92 and 1.96 Å; H at 1.62 Å; nearest metal Ga at 2.85 Å", "from_the_defect_Å": 1.62, "in_the_perfect_film": "O at 1.90, 1.91, 1.96 and 2.09 Å; nearest metal Ga at 2.85 Å", "moved_from_there_Å": 0.28, "in_the_perfect_film_in_r²SCAN": {"C_Q_MHz": 18.9, "η": 0.7}, "C_Q_MHz": {"r²SCAN": -9.2, "LAK": -9.1, "HSE06": -9.4}, "η": {"r²SCAN": 0.93, "LAK": 0.92, "HSE06": 0.84}}], "other_atoms_within_4_Å": {"columns": "the atom (and its neighbours), its distance from the defect in Å, C_Q in MHz in the perfect film in r²SCAN, the same here in r²SCAN, LAK and HSE06, and η here in r²SCAN", "rows": ["Ga 27 (4 O and 1 H, was 4 O) 1.76 -11.8 15.2 15.3 15.6 0.13", "O 166 (Ga3) 2.48 6.17 6.63 6.24 6.78 0.50", "O 77 (Ga3) 2.68 5.66 5.74 5.46 5.85 0.19", "Ga 52 (4 O) 2.70 14.8 8.3 8.4 8.6 0.10", "O 150 (Ga2Zn) 2.73 5.99 5.78 5.36 5.95 0.51", "O 96 (Ga3) 2.76 6.07 6.04 5.68 6.24 0.16", "O 92 (Ga2Zn) 2.76 5.23 4.18 3.94 4.34 0.63", "O 94 (Ga2Zn) 2.80 4.89 4.66 4.33 4.84 0.52", "O 119 (Ga2Zn) 2.80 5.09 5.27 4.91 5.47 0.77", "Ga 33 (4 O) 2.82 -13.5 10.9 11.0 11.3 0.08", "Ga 48 (4 O) 2.85 24.5 24.7 24.6 25.2 0.35", "Ga 51 (4 O) 3.21 -14.0 -10.7 -10.7 -11.1 0.83", "Ga 56 (5 O, was 4 O) 3.45 13.6 -7.6 -7.7 -8.0 0.83", "O 73 (Ga2Zn) 3.58 5.77 5.74 5.32 5.94 0.65", "O 102 (Ga3) 3.67 5.72 5.50 5.10 5.72 0.50", "O 125 (Ga3) 3.69 5.80 5.72 5.45 5.84 0.70", "Ga 13 (4 O) 3.93 -23.6 -22.8 -22.9 -23.9 0.80", "O 72 (Ga2Zn) 3.96 5.00 4.67 4.43 4.81 0.81"]}, "run_times": ["r²SCAN ground state, with core levels and field gradients, in VASP, 2 runs (174 to 175 atoms): 408 to 652 s each on 16 vCPUs (AMD EPYC).", "LAK ground state, with core levels and field gradients, in VASP (175 atoms): 688 s on 16 vCPUs (AMD EPYC).", "HSE06 ground state, with core levels and field gradients, in VASP (175 atoms): 3,523 s on 16 vCPUs (AMD EPYC)."]}